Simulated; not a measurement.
{"formula": "WO3", "space_group": "P-42_1m", "property": "quasiparticle band gap", "method": {"name": "G₀W₀ from r²SCAN, without phonons or spin–orbit coupling, but for the values that name the coupling", "program": "dft", "known_error": "In our tests on 47 oxides of early transition metals, G₀W₀ from r²SCAN was nearly always too wide: by 0.3 eV on average against ten band gaps, and by 1.2 against 37 edges of absorption. With Ti, V or Cr that is probably partly because our basis is incomplete."}, "notes": ["For the gap with spin–orbit coupling, each band edge is moved as the coupling moves it in r²SCAN.", "Excitons absorb light below this gap: by some tens of meV in a covalent semiconductor, by up to several tenths of an eV in an oxide, and by 1 to 4 eV where molecular ions or separate groups, such as NO₂⁻ or VO₄³⁻, hold them.", "The DFT code gives the quasiparticle levels, and our own scripts extrapolate them in plane waves and k-points and interpolate them onto a denser mesh of k-points."], "structure": {"cell": {"a": 7.563, "c": 3.901}, "sites": [["W", "4e", 0.2309, 0.7309, 0.0599], ["O", "4e", 0.2437, 0.7437, 0.5093], ["O", "8f", 0.0057, 0.2509, 0.005]], "relaxed_in": "r²SCAN", "starting_structure": "a calculated one from the Materials Project"}, "values": {"band_gap_eV": 2.75, "gap_type": "direct, or nearly so", "valence_top_at": "Γ", "conduction_bottom_at": "Γ", "least_direct_gap_eV": 2.75, "numerical_error_eV": 0.08, "quasiparticle_weight_at_valence_top": 0.73, "quasiparticle_weight_at_conduction_bottom": 0.79, "gap_between_the_same_states_in_r²SCAN_eV": 1.63, "gap_between_the_same_states_with_bare_exchange_eV": 10.9, "band_gap_with_spin_orbit_eV": 2.68, "least_direct_gap_with_spin_orbit_eV": 2.68}, "measured": ["Measured on WO3 (phase not stated): band gap 2.8 eV (orthorhombic).", "Measured on WO3 (P21/c): band gap 2.7 eV (n-type).", "Measured on WO3 (P21/c): band gap 2.8 eV (n-type).", "Measured on WO3 (P21/c): smallest direct gap 3.5 eV (direct optical gap, photoelectrochemical)."], "ground_state": {"method": "r²SCAN", "program": "dft", "energy_above_hull_meV_per_atom": 0, "band_gap_eV": 1.63, "band_gap_with_spin_orbit_eV": 1.56, "magnetic_order": "none"}, "notes_on_the_results": {"notes": ["Other k-points, in another valley or along a flat band, lie so near an edge in energy that whether the gap is direct is too close to tell. Taken at face value, the valence band is about as high at Z as at Γ, and the conduction band is 0.03 eV higher at Z than at Γ.", "On 32 k-points, with the screening and the empty bands cut off at 100 eV, G₀W₀'s gap is an unconverged 2.47 eV. Extrapolating the mesh, from 16 and 32 points, changes that by +0.01 eV. Extrapolating the basis, by runs with harder PAW files and cutoffs of up to 260 eV on a coarser mesh, and by a remainder that is fitted to higher cutoffs in small cells, changes it by +0.27 eV. The numerical error is about ±0.08 eV, mostly from the basis."]}, "run_times": {"this_property": ["G₀W₀@r²SCAN quasiparticle energies with their ground state, 6 runs (16 atoms): from 8 s (2 k-points, 571 bands, 100 eV screening cutoff) to 95 s (32 k-points, 571 bands, 100 eV screening cutoff) on 4 vCPUs, summing to 4.2 min.", "r²SCAN single point with band energies (16 atoms, 54 k-points, bands at 6 k-points): 11 s on 4 vCPUs (AMD EPYC).", "r²SCAN+SOC single point with band energies (16 atoms, 54 k-points, with a search for the band edges over many further k-points): 16 s on 16 vCPUs (AMD EPYC).", "Together these used 22 vCPU-minutes."]}}